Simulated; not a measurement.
{"formula": "CrCl3", "space_group": "R-3", "property": "effective masses", "method": {"name": "r²SCAN+U+rVV10 without spin–orbit coupling or phonons, as the bare bands' conductivity masses, averaged over each edge's carriers at 300 K", "program": "The DFT code and BoltzTraP2 26.3.1"}, "notes": ["A carrier's mass is the harmonic mean over directions.", "The distance to the next band is the least at one k-point, among the states within 0.1 eV of the edge.", "A density-of-states mass is that of one band with both spins which would hold as many carriers.", "The moments are held in their order, which a real crystal may have lost at 300 K. Another order, even of nearly the same energy, can halve or double a heavy mass.", "These masses can depend strongly on the U, and with the same U two codes differed by a quarter in one of our tests. Real carriers in such a crystal may hop as small polarons, which are left out.", "Coordinates of k are in the reciprocal axes of the conventional cell.", "The remaining notes are on the crystal's structure and ground state.", "In our tests on five chlorides and bromides, the gap in r²SCAN with a U was up to 1.5 eV too narrow.", "r²SCAN+U+rVV10 can choose the wrong magnetic order, or give one to a crystal that really has none."], "caution": "Some of these results are doubtful; see the notes after them.", "structure": {"cell": {"a": 5.973, "c": 17.251}, "sites": [["Cr", "6c", 0, 0, 0.1665], ["Cl", "18f", 0.0007, 0.3532, 0.4226]], "relaxed_in": "r²SCAN+U+rVV10 (U = 1 eV on Cr)", "starting_structure": "a calculated one from the Materials Project"}, "values": {"electron_mass_mₑ": 5.9, "electron_masses_by_direction_mₑ": {"in the ab plane": 6.8, "along c": 4.5}, "electron_density_of_states_mass_mₑ": 9.8, "effective_density_of_conduction_states_at_300_K_per_cm3": 7.7e+20, "conduction_bottom_at": "near k = (0.2, 0.28, 1.08)", "distance_to_the_next_conduction_band_of_its_spin_eV": 0.0, "distance_to_the_conduction_bottom_of_the_other_spin_eV": 0.93, "hole_mass_mₑ": 3.4, "hole_masses_by_direction_mₑ": {"in the ab plane": 2.6, "along c": 7.9}, "hole_density_of_states_mass_mₑ": 5.2, "effective_density_of_valence_states_at_300_K_per_cm3": 3e+20, "valence_top_at": "zone-boundary point k = (0.5, 0, 0.5)", "distance_to_the_next_valence_band_of_its_spin_eV": 0.05, "distance_to_the_valence_top_of_the_other_spin_eV": 0.56}, "ground_state": {"method": "r²SCAN+U+rVV10", "program": "dft", "energy_above_hull_meV_per_atom": 0, "magnetic_order": "ferromagnetic", "kind_of_order_is_decided_in_this_method": false}, "notes_on_the_results": {"notes": ["The remaining notes are on the crystal's structure and ground state.", "The magnetic order is undecided, since the lowest states are too close to rank with confidence.", "The gap depends on the order: in r²SCAN+U+rVV10 and on the same k-points, another state, with opposed spins and no net moment, has a gap that is 0.15 eV wider."], "on_the_method": {"known_error": "We have no test on magnets or on bands as narrow as its electrons' and holes', whose masses depend strongly on the functional and the U, and whose real carriers often hop as small polarons."}}, "run_times": {"this_property": ["r²SCAN+U+rVV10 single point with band energies, 6 runs (8 atoms, 392 k-points, spin-polarised): from 13 s (bands at 60 k-points) to 51 s (bands at 320 k-points) on 16 vCPUs (AMD EPYC), summing to 2.5 min.", "BoltzTraP2, band interpolation and Boltzmann transport (8 atoms, 8 bands, 479 irreducible k-points): 13 s on 4 vCPUs (AMD EPYC).", "Together these used 40 vCPU-minutes."]}}